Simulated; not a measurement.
{"subject": "Diffusion of one Co adatom on Mo(110) with Cr in a quarter of its top layer", "series": ["Adatoms on Mo(110) with Cr in a quarter of its top layer, in which the adatom changes", "Co adatoms on Mo(110), with a solute in a quarter of its top layer, in which the solute changes"], "substrate": "The cell has Cr₄Mo₆₀ and one adatom, in 10.84 × 10.84 Å at 109°, and is 22.1 Å high. It was cut from the bcc crystal (a = 3.130 Å in PBEsol), with close-packed rows along x, and its lowest 32 atoms are held. The added element's arrangement is a chosen model, p(2×2), and wasn't compared with others, such as mixed, clustered or misfitted ones. The clean slab was relaxed in each semilocal method, also from one random shake, which found nothing lower by over 0.02 eV. No other reconstruction was tried, whatever the real face does.", "method": {"PBEsol": "Plane-wave PAW in the DFT code, with a cutoff of 420 eV (the middle of a smooth one), 3 × 3 k-points centred on Γ, Gaussian smearing of 0.15 eV extrapolated to zero, and a dipole correction. Spin is collinear, with a free moment. Each site and saddle is converged to 0.03 eV/Å on DFT's own forces, and each saddle's DFT curvature along its path is negative or nearly zero, unless a doubt says otherwise. Forces had an SCF tolerance of 1e-6 eV an atom, which is looser than the default. Each energy had the default, and the program's search for lower electronic states. In a magnetic slab that search keeps the order of the slab's moments.", "r²SCAN+rVV10": "Converged in the same way at its own lattice constant (+0.4%), with a cutoff of 510 eV. Its points began at PBEsol's, and it had no search of its own for other sites or paths.", "RPBE": "Converged in the same way at its own lattice constant (+1.4%), with a cutoff of 420 eV. Its points began at PBEsol's, and it had no search of its own for other sites or paths.", "search": "The learned potential PET-OMat-S v1.0.0, corrected to this case's 41 PBEsol points, proposed the structures. From 13 unlike places it found 3 sites and traced 5 paths between sites, and 6 exchanges with one surface atom, of which DFT followed the lowest if it came within about 0.6 eV of the hops. Every energy here is DFT's, but which sites a saddle joins, and the stability of each point in other directions, rest on that corrected potential.", "left_out": "The energies have no zero-point or thermal part, and no spin–orbit coupling. The cell is neutral, and the surface has no defects but those named."}, "known_errors": ["No measurement on a strained, capped, alloyed or partly covered metal was compared. Against 87 measured barriers on flat faces, mostly of metals, r²SCAN+rVV10's median error is 26% (0.08 eV), more often too high than too low, which misses our mark of 20%. Between cases that share an adatom or a substrate and differ by over 0.1 eV, it has the right order in 169 of 186 pairs, with a mean error of 47% of the mean difference. The measurements have errors too, and those of different laboratories sometimes differ severalfold. On the 67 that all three have, the median errors are 25% in r²SCAN+rVV10, 26% in PBEsol and 19% in RPBE.", "Against 26 measured adsorption energies of metal atoms, nearly all on metals, r²SCAN+rVV10's median error is 26% (0.53 eV; always guessing the measured median gives 15%), and it binds too strongly in 21. That misses our mark of 10%.", "A harder search from other starts, begun on another potential, was made for 24 random cases of this sort. It changed none of 31 barriers by over 0.03 eV, and 2 more had a value in only one of the searches. Rearranged structures are only met by chance, and it met one over 0.1 eV below the usual search's lowest in 1 of those cases. In one its lowest site was 1.6 eV (20%) higher.", "In 15 random cases on flat metals, two more layers with a finer k-mesh and more vacuum changed barriers by a mean of 0.01 eV (2% of their mean size) and at most 0.03 eV, and adsorption energies by a mean of 0.04 eV (1% or less of their mean size) and at most 0.14 eV. In 1 case the larger cell gave no barrier. In one more the two cells' lowest sites were unlike structures, 2.8 eV apart.", "In 11 random cases on flat metals, a wider cell changed barriers by a mean of 0.01 eV (3% of their mean size) and at most 0.07 eV, and adsorption energies by a mean of 0.04 eV (1% of their mean size) and at most 0.11 eV. In one more the two cells' lowest sites were unlike structures, 1.1 eV apart."], "meanings": "An adsorption energy is from the clean slab and the free atom, and is negative where the atom binds. A barrier for hopping is the highest saddle on the lowest route that was found from the adatom's lowest site to a copy of it, less that site's energy. A structure counts as rearranged, and not as a site, if an atom of the slab has left its place, or if the adatom lies over 2 Å below where it would touch the slab from above (by covalent radii). In an exchange the adatom takes a surface atom's place, and that atom becomes the adatom. Its barrier also counts from the lowest site.", "doubts": ["Some of these results are doubtful; see the notes after them."], "energies_eV": {"barrier for hopping, in the easiest direction": {"PBEsol": 0.805, "r²SCAN+rVV10": 0.399, "RPBE": 0.572}, "barrier for exchange with a surface atom": {"PBEsol": 1.103, "r²SCAN+rVV10": 1.81, "RPBE": 1.422}, "adsorption energy": {"PBEsol": -5.406, "r²SCAN+rVV10": -4.217, "RPBE": -4.04}}, "agreement_between_methods": ["The barrier for hopping spans 0.406 eV among these 3 methods, or 69% of their mean size.", "The adsorption energy spans 1.366 eV among these 3 methods, or 30% of their mean size.", "Of the easiest hop and exchange, the easiest hop is lower in PBEsol, r²SCAN+rVV10 and RPBE.", "They agree on the sign of each energy that more than one of them gives."], "rates_per_second": {"about": "At 25, 100, 250 and 400 °C, for crossing one copy of that saddle from the site that its barrier counts from, by transition-state theory with no tunnelling or recrossing. Every method takes PBEsol's prefactors, which treat the adatom alone, on a held slab, as a quantum harmonic oscillator. The prefactors haven't been checked against measurements, and an error of 0.1 eV in a barrier changes a rate 49-fold at 25 °C and 5.6-fold at 400 °C.", "hopping, in the easiest direction": {"prefactor": "2.3e12, 2.3e12, 2.3e12, 2.3e12 (from vibrations of 2.6, 3.9 and 6.3 THz at the site, and 4.2 and 6.6 THz across the saddle)", "PBEsol": "5.6e-2, 3.0e1, 4.0e4, 2.1e6", "r²SCAN+rVV10": "4.1e5, 9.2e6, 3.2e8, 2.3e9", "RPBE": "4.8e2, 4.2e4, 7.0e6, 1.2e8", "fastest_over_slowest": "7.3e6, 3.0e5, 8.2e3, 1.1e3"}, "exchange with a surface atom": {"prefactor": "2.3e12, 2.3e12, 2.3e12, 2.3e12 (assumed to be that for hopping in the easiest direction, so these rates may be tenfold off or more)", "PBEsol": "5.1e-7, 2.9e-3, 5.3e1, 1.2e4", "r²SCAN+rVV10": "5.7e-19, 8.1e-13, 8.3e-6, 6.3e-2", "RPBE": "2.1e-12, 1.4e-7, 4.5e-2, 5.1e1", "fastest_over_slowest": "8.9e11, 3.5e9, 6.5e6, 2.0e5"}}, "routes_in_PBEsol": {"barrier for hopping, in the easiest direction": "Routes of this height span the whole plane. On the corrected potential one of them has 2 moves, of 2.5 and 3.7 Å, and advances by (3.6, 5.1) Å.", "barrier for exchange with a surface atom": "On the corrected potential the Mo atom that is pushed out ends 4.0 Å from where the adatom was."}, "sites_and_saddles_in_PBEsol": {"lowest site": {"place": "0.3 Å from a long bridge (the lattice's own site)", "nearest_neighbours_A": "1 Cr at 2.12, 1 Mo at 2.41, 2 Mo at 2.64", "height_over_the_clean_slab's_outermost_atom_A": 1.49, "most_displaced_atom_of_the_slab": "Cr, by 0.11 Å", "adatom's_Bader_charge_e": -0.4, "adatom's_Hirshfeld_moment_muB_along_the_top_layer's": -0.67, "change_in_the_work_function_eV": -0.1, "atoms_around_the_adatom_A": "Co 0.00 0.00 0.00; Cr 0.79 1.12 -1.61; Mo -1.11 -1.57 -1.45; Mo 1.60 -1.52 -1.45; Mo -1.96 1.00 -1.45; Mo -0.17 -0.23 -3.59; Mo 3.42 1.04 -1.48; Mo -0.16 3.57 -1.48"}, "saddle of the hop": {"energy_over_the_lowest_site_eV": 0.805, "place": "a short bridge", "nearest_neighbours_A": "1 Mo at 2.26, 1 Mo at 2.27", "height_over_the_clean_slab's_outermost_atom_A": 1.75, "most_displaced_atom_of_the_slab": "Mo, by 0.10 Å", "adatom's_Bader_charge_e": -0.3, "adatom's_Hirshfeld_moment_muB_along_the_top_layer's": 1.13, "change_in_the_work_function_eV": -0.16, "adatom's_rough_share_of_the_motion_along_the_path": 0.97, "atoms_around_the_adatom_A": "Co 0.00 0.00 0.00; Mo -0.42 1.37 -1.75; Mo 0.54 -1.36 -1.73; Cr -2.17 -1.26 -1.81; Mo 2.28 1.22 -1.69; Mo -3.11 1.29 -1.72; Cr 3.23 -1.31 -1.88; Mo -1.30 -0.02 -3.85; Mo 1.41 0.00 -3.84"}, "saddle of the exchange": {"energy_over_the_lowest_site_eV": 1.103, "nearest_neighbours_A": "1 Cr at 2.01, 1 Mo at 2.24, 1 Mo at 2.34", "height_over_the_clean_slab's_outermost_atom_A": 0.45, "most_displaced_atom_of_the_slab": "Cr, by 0.70 Å", "adatom's_Bader_charge_e": -0.56, "adatom's_Hirshfeld_moment_muB_along_the_top_layer's": 0.0, "change_in_the_work_function_eV": 0.16, "adatom's_rough_share_of_the_motion_along_the_path": 0.67, "atoms_around_the_adatom_A": "Co 0.00 0.00 0.00; Cr 0.18 1.94 -0.49; Mo 1.27 -1.82 -0.27; Mo -1.80 -1.44 -0.44; Mo -0.74 -0.02 -2.50; Mo -2.52 1.25 -0.42; Mo 1.93 -0.03 -2.46; Mo 2.88 1.24 -0.42; Mo 0.16 -2.61 -2.54; Mo 1.08 2.57 -2.60; Mo -1.65 2.53 -2.56; Mo -0.77 -3.93 -0.45; Mo 3.82 -1.33 -0.43; Mo -0.79 4.00 -0.40"}, "end of the exchange": {"nearest_neighbours_A": "1 Mo at 2.46, 1 Mo at 2.50, 1 Mo at 2.57, 1 Mo at 2.64, 1 Cr at 2.70, 1 Mo at 2.71, 1 Cr at 2.73, 1 Mo at 2.92", "height_over_the_clean_slab's_outermost_atom_A": -0.15, "most_displaced_atom_of_the_slab": "Mo, by 2.36 Å, with its neighbours 1 Cr at 2.12, 1 Mo at 2.45 Å", "place": "in the place of the atom that it pushed out", "adatom's_Bader_charge_e": -0.49, "adatom's_Hirshfeld_moment_muB_along_the_top_layer's": 0.47, "change_in_the_work_function_eV": -0.35, "atoms_around_the_adatom_A": "Co 0.00 0.00 0.00; Mo 1.25 -1.24 1.71; Mo -0.85 -1.27 -1.98; Mo 0.97 1.35 -1.96; Mo -2.64 0.08 0.14; Cr 0.97 -2.52 0.03; Mo 2.70 0.01 0.18; Cr -0.86 2.59 0.03; Mo -1.74 1.30 -1.95; Mo 1.84 -1.22 -1.99; Mo -1.69 -2.45 0.15; Mo 1.86 2.57 0.14; Mo 0.05 0.04 -4.17"}, "other site 1": {"energy_over_the_lowest_site_eV": 0.237, "place": "a threefold site", "nearest_neighbours_A": "1 Cr at 2.27, 2 Mo at 2.34", "height_over_the_clean_slab's_outermost_atom_A": 1.56, "most_displaced_atom_of_the_slab": "Cr, by 0.08 Å", "adatom's_Bader_charge_e": -0.38, "adatom's_Hirshfeld_moment_muB_along_the_top_layer's": -0.41, "change_in_the_work_function_eV": -0.12, "atoms_around_the_adatom_A": "Co 0.00 0.00 0.00; Cr 1.27 -0.90 -1.66; Mo -1.52 -0.89 -1.54; Mo 0.33 1.73 -1.54; Mo -2.38 1.68 -1.54; Mo -0.58 0.41 -3.67; Mo -0.60 -3.42 -1.56; Mo 3.02 1.70 -1.56"}}, "clean_surface": {"work_function_eV": {"PBEsol": 4.64, "r²SCAN+rVV10": 4.68, "RPBE": 4.37}, "top_layer's_d_band_centre_from_the_Fermi_level_eV": {"PBEsol": {"Cr": -0.12, "Mo": -0.21}}, "largest_Hirshfeld_moment_of_an_atom_muB": {"PBEsol": 0.27, "r²SCAN+rVV10": 2.95, "RPBE": 2.01}}, "free_atom": {"moment_muB": {"PBEsol": 3.0, "r²SCAN+rVV10": 3.0, "RPBE": 3.0}}, "notes_on_the_results": {"doubts": ["For the lowest site, the program warned in PBEsol of cancelled moments.", "The methods give the adatom unlike spins at its lowest site, with 0.7 μB in PBEsol, 1.8 μB in r²SCAN+rVV10 and 1.4 μB in RPBE."]}, "run_times": ["r²SCAN+rVV10 relaxation of a bulk metal in the DFT code (1 atoms): 9 s on 8 vCPUs (AMD EPYC).", "r²SCAN+rVV10 relaxation of a clean slab (64 atoms): 435 s on 16 vCPUs (AMD EPYC).", "PBEsol relaxation of a bulk metal in the DFT code (1 atoms): 7 s on 8 vCPUs (AMD EPYC).", "PBEsol relaxation of a clean slab, 2 runs (64 atoms): 181 to 581 s each on 16 vCPUs (AMD EPYC, Intel Xeon).", "search for sites and paths on the learned potential PET-OMat-S v1.0.0 (65 atoms): 284 s on 8 vCPUs (AMD EPYC).", "PBEsol single points that steer the search in the DFT code, 11 runs (65 atoms): 234 to 2,423 s each on 16 vCPUs (AMD EPYC, AMD EPYC 9755, Intel Xeon).", "search for sites and paths on the learned potential PET-OMat-S v1.0.0, corrected to the DFT points so far, 6 runs (65 atoms): 226 to 385 s each on 8 vCPUs (AMD EPYC, Intel Xeon).", "PBEsol points that settle a minimum, and its search for lower states, in the DFT code, 3 runs (65 atoms): 950 to 1,669 s each on 16 vCPUs (Intel Xeon).", "PBEsol points that settle a saddle, and its search for lower states, in the DFT code, 4 runs (65 atoms): 710 to 1,485 s each on 16 vCPUs (AMD EPYC, Intel Xeon).", "PBEsol single point of a clean slab, with the search for lower states, in the DFT code (64 atoms): 603 s on 16 vCPUs (AMD EPYC).", "PBEsol states of a free atom in the DFT code (1 atoms): 26 s on 8 vCPUs (AMD EPYC).", "PBEsol single points for the adatom's vibrations in the DFT code, 2 runs (65 atoms): 612 to 982 s each on 16 vCPUs (AMD EPYC, Intel Xeon).", "r²SCAN+rVV10 single point of a clean slab, with the search for lower states, in the DFT code (64 atoms): 565 s on 16 vCPUs (AMD EPYC).", "r²SCAN+rVV10 states of a free atom in the DFT code (1 atoms): 152 s on 8 vCPUs (AMD EPYC).", "r²SCAN+rVV10 points that settle a minimum, and its search for lower states, in the DFT code, 2 runs (65 atoms): 1,031 to 2,083 s each on 16 vCPUs (AMD EPYC, Intel Xeon).", "r²SCAN+rVV10 points that settle a saddle, and its search for lower states, in the DFT code, 2 runs (65 atoms): 1,842 to 2,960 s each on 16 vCPUs (Intel Xeon).", "RPBE relaxation of a bulk metal in the DFT code (1 atoms): 7 s on 8 vCPUs (AMD EPYC).", "RPBE relaxation of a clean slab, 2 runs (64 atoms): 87 to 231 s each on 16 vCPUs (AMD EPYC, Intel Xeon).", "RPBE single point of a clean slab, with the search for lower states, in the DFT code (64 atoms): 408 s on 16 vCPUs (Intel Xeon).", "RPBE states of a free atom in the DFT code (1 atoms): 30 s on 8 vCPUs (AMD EPYC).", "RPBE points that settle a minimum, and its search for lower states, in the DFT code, 2 runs (65 atoms): 539 to 785 s each on 16 vCPUs (AMD EPYC).", "RPBE points that settle a saddle, and its search for lower states, in the DFT code, 2 runs (65 atoms): 548 to 1,776 s each on 16 vCPUs (Intel Xeon)."]}